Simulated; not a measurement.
{"series": "Binding of F⁻, to give Ru(III) with n × fluoride, at a net charge of +3 − n", "what_changes": "the number of ligands, n", "about": "These values are gathered from the members' own records, and the series may have further members that aren't given here. A pair of members is compared in the methods that have both. The methods disagree on it if two put it in opposite orders, each by more than any stated margin, and it's otherwise too close to tell if one is within that margin. Signs are counted likewise. A percentage is null where the mean size is within the margin. Agreement between methods doesn't show that they're right.", "quantities": [{"quantity": "log₁₀ K of binding, with 12 outer waters", "methods_and_checks": ["Single points in def2-TZVPD and SMD water, with any CCSD(T) in a local approximation (DLPNO) and near its basis limit, on B3LYP-D4's structures and vibrations of the lowest forms that a learned potential proposed, at 25 °C. Any CCSD(T) has ωB97M-V's outer waters. All methods share their arrangements, which scatter by about 6 kJ/mol a solute, so small differences between members may be chance. Against 553 binding constants that were measured, or follow from measured constants, ωB97M-V's values with 12 outer waters were 2.5 powers of ten off on average (50% of their mean size), with a mean error of +1.8. The other methods' average misses were: PBE0-D3(BJ) 3.3, r²SCAN-D4 2.9, CCSD(T) 2.5 (on 131). Between like-charged cases that differ only in the ion or the ligand, the 2741 changes were off by 67% of their measured mean size, and 92% of the 1754 of a power of ten or more had the right sign. Within one oxidation state, the 2708 changes were off by 67% of their measured mean size, and 92% of the 1736 of a power of ten or more had the right sign. The check of ωB97M-V, whose marks were 2 powers of ten, 50% and 85%, was missed."], "members": [{"member": "n = 1", "note": "[Ru(H₂O)₆]³⁺ + F⁻ ⇌ [RuF(H₂O)₅]²⁺ + H₂O.", "ωB97M-V": 2.9, "PBE0-D3(BJ)": 1.9, "r²SCAN-D4": 2.1}, {"member": "n = 2", "note": "[RuF(H₂O)₅]²⁺ + F⁻ ⇌ [RuF₂(H₂O)₄]⁺ + H₂O.", "ωB97M-V": 1.7, "PBE0-D3(BJ)": 1.4, "r²SCAN-D4": 2.0}, {"member": "n = 3", "note": "[RuF₂(H₂O)₄]⁺ + F⁻ ⇌ [RuF₃(H₂O)₃] + H₂O.", "ωB97M-V": -0.6, "PBE0-D3(BJ)": -1.8, "r²SCAN-D4": -1.2}, {"member": "n = 4", "note": "[RuF₃(H₂O)₃] + F⁻ ⇌ [RuF₄(H₂O)₂]⁻ + H₂O.", "ωB97M-V": -1.0, "PBE0-D3(BJ)": -1.3, "r²SCAN-D4": -1.7}, {"member": "n = 5", "note": "[RuF₄(H₂O)₂]⁻ + F⁻ ⇌ [RuF₅(H₂O)]²⁻ + H₂O.", "ωB97M-V": -3.8, "PBE0-D3(BJ)": -5.2, "r²SCAN-D4": -4.8}, {"member": "n = 6", "note": "[RuF₅(H₂O)]²⁻ + F⁻ ⇌ [RuF₆]³⁻ + H₂O.", "ωB97M-V": -4.7, "PBE0-D3(BJ)": -5.7, "r²SCAN-D4": -6.2}], "agreement": {"margin": 0.5, "all methods": {"on_each_member's_sign": {"agree": 6, "disagree": 0}, "on_each_pair's_order": {"agree": 12, "disagree": 0, "too_close_to_tell": 3}}, "PBE0-D3(BJ) against ωB97M-V": {"on_each_member's_sign": {"agree": 6, "disagree": 0}, "on_each_pair's_order": {"agree": 12, "disagree": 0, "too_close_to_tell": 3}, "mean_difference": -0.867, "mean_absolute_difference_as_percent_of_the_mean_size": 35.4, "mean_absolute_difference_in_changes_between_members_as_percent_of_their_mean_size": 14.9}, "r²SCAN-D4 against ωB97M-V": {"on_each_member's_sign": {"agree": 6, "disagree": 0}, "on_each_pair's_order": {"agree": 13, "disagree": 0, "too_close_to_tell": 2}, "mean_difference": -0.717, "mean_absolute_difference_as_percent_of_the_mean_size": 33.3, "mean_absolute_difference_in_changes_between_members_as_percent_of_their_mean_size": 18.8}}}, {"quantity": "log₁₀ K of binding, with no outer waters", "methods_and_checks": ["Single points in def2-TZVPD and SMD water, with any CCSD(T) in a local approximation (DLPNO) and near its basis limit, on B3LYP-D4's structures and vibrations of the lowest forms that a learned potential proposed, at 25 °C. Each species' form was chosen by ωB97M-V, allowing for outer waters, and so needn't be its lowest without them, or in another method. Against 553 binding constants that were measured, or follow from measured constants, ωB97M-V's values with no outer waters were 9.3 powers of ten off on average (185% of their mean size), with a mean error of +9.3. The other methods' average misses were: PBE0-D3(BJ) 10.0, r²SCAN-D4 10.1, LC-ωPBE-D3(BJ) 10.4, CCSD(T) 9.1 (on 188). Between like-charged cases that differ only in the ion or the ligand, the 2741 changes were off by 121% of their measured mean size, and 93% of the 1754 of a power of ten or more had the right sign. Within one oxidation state, the 2708 changes were off by 120% of their measured mean size, and 93% of the 1736 of a power of ten or more had the right sign. The check of ωB97M-V, whose marks were 2 powers of ten, 50% and 85%, was missed."], "members": [{"member": "n = 1", "note": "[Ru(H₂O)₆]³⁺ + F⁻ ⇌ [RuF(H₂O)₅]²⁺ + H₂O.", "ωB97M-V": 21.7, "PBE0-D3(BJ)": 21.7, "r²SCAN-D4": 23.4, "LC-ωPBE-D3(BJ)": 20.8}, {"member": "n = 2", "note": "[RuF(H₂O)₅]²⁺ + F⁻ ⇌ [RuF₂(H₂O)₄]⁺ + H₂O.", "ωB97M-V": 18.5, "PBE0-D3(BJ)": 18.4, "r²SCAN-D4": 19.9, "LC-ωPBE-D3(BJ)": 17.5}, {"member": "n = 3", "note": "[RuF₂(H₂O)₄]⁺ + F⁻ ⇌ [RuF₃(H₂O)₃] + H₂O.", "ωB97M-V": 14.6, "PBE0-D3(BJ)": 14.3, "r²SCAN-D4": 15.6, "LC-ωPBE-D3(BJ)": 13.8}, {"member": "n = 4", "note": "[RuF₃(H₂O)₃] + F⁻ ⇌ [RuF₄(H₂O)₂]⁻ + H₂O.", "ωB97M-V": 12.6, "PBE0-D3(BJ)": 12.3, "r²SCAN-D4": 13.6, "LC-ωPBE-D3(BJ)": 11.8}, {"member": "n = 5", "note": "[RuF₄(H₂O)₂]⁻ + F⁻ ⇌ [RuF₅(H₂O)]²⁻ + H₂O.", "ωB97M-V": 7.2, "PBE0-D3(BJ)": 6.8, "r²SCAN-D4": 7.8, "LC-ωPBE-D3(BJ)": 6.6}, {"member": "n = 6", "note": "[RuF₅(H₂O)]²⁻ + F⁻ ⇌ [RuF₆]³⁻ + H₂O.", "ωB97M-V": 5.0, "PBE0-D3(BJ)": 4.3, "r²SCAN-D4": 4.8, "LC-ωPBE-D3(BJ)": 4.1}], "agreement": {"margin": 0.5, "all methods": {"on_each_member's_sign": {"agree": 6, "disagree": 0}, "on_each_pair's_order": {"agree": 15, "disagree": 0}}, "PBE0-D3(BJ) against ωB97M-V": {"on_each_member's_sign": {"agree": 6, "disagree": 0}, "on_each_pair's_order": {"agree": 15, "disagree": 0}, "mean_difference": -0.3, "mean_absolute_difference_as_percent_of_the_mean_size": 2.3, "mean_absolute_difference_in_changes_between_members_as_percent_of_their_mean_size": 3.7}, "r²SCAN-D4 against ωB97M-V": {"on_each_member's_sign": {"agree": 6, "disagree": 0}, "on_each_pair's_order": {"agree": 15, "disagree": 0}, "mean_difference": 0.917, "mean_absolute_difference_as_percent_of_the_mean_size": 7.4, "mean_absolute_difference_in_changes_between_members_as_percent_of_their_mean_size": 10.0}, "LC-ωPBE-D3(BJ) against ωB97M-V": {"on_each_member's_sign": {"agree": 6, "disagree": 0}, "on_each_pair's_order": {"agree": 15, "disagree": 0}, "mean_difference": -0.833, "mean_absolute_difference_as_percent_of_the_mean_size": 6.3, "mean_absolute_difference_in_changes_between_members_as_percent_of_their_mean_size": 2.0}}}, {"quantity": "the product's shortest bond from the centre to that ligand, in Å", "methods_and_checks": ["B3LYP-D4 in C-PCM water, with no outer waters. Each species' form was chosen by ωB97M-V, allowing for outer waters, and so needn't be its lowest without them, or in another method."], "members": [{"member": "n = 1", "note": "In [RuF(H₂O)₅]²⁺.", "B3LYP-D4": 1.927}, {"member": "n = 2", "note": "In [RuF₂(H₂O)₄]⁺.", "B3LYP-D4": 1.939}, {"member": "n = 3", "note": "In [RuF₃(H₂O)₃].", "B3LYP-D4": 1.952}, {"member": "n = 4", "note": "In [RuF₄(H₂O)₂]⁻.", "B3LYP-D4": 1.989}, {"member": "n = 5", "note": "In [RuF₅(H₂O)]²⁻.", "B3LYP-D4": 1.999}, {"member": "n = 6", "note": "In [RuF₆]³⁻.", "B3LYP-D4": 2.031}]}]}